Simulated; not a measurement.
{"defect": "C in place of Si", "place": "2.0 Å into the amorphous SiO₂ from interface 2, 4H-SiC(11-20) under SiO₂", "stack": "SiO₂ on 4H-SiC(11-20)", "series": ["C on the Si site of amorphous SiO₂ in a stack of SiO₂ on 4H-SiC(11-20), by its depth at interface 2, 4H-SiC(11-20) under SiO₂"], "model": "The clean cell has 247 atoms and is 10.7 × 10.1 Å in the plane. It repeats 15 Å of 4H-SiC and 11 Å of amorphous SiO₂, with no vacuum. In the plane the 4H-SiC has r²SCAN's lattice constant (a = 3.078 Å). The film is one small, fully bonded network of about 2.2 g/cm³, which stands in for the glass. Interface 1 has seven Si–O, four C–Si and three C–O bonds to the film. Interface 2 has seven Si–O, five C–Si and two C–O bonds to the film. The cell is one of 48 networks that were annealed by switching bonds under a model of springs, with four H atoms on chosen sorts of site. The learned potential PET-MAD relaxed the lowest, and r²SCAN chose among eight for a low energy, a clean gap, a small field in the channel and a usual density. The cell was aged until 47 anneals and pushes with PET-MAD proposed nothing that r²SCAN put 0.01 eV lower. r²SCAN then relaxed its atoms and its period. A real interface has many local structures, and this is only one.", "method": "Plane-wave PAW DFT in our DFT code, with waves that fade out about a cutoff of 510 eV and end at 561, the one k-point (¼, ¼, ¼) and 0.01 eV of Gaussian smearing. The meta-GGA r²SCAN and the screened hybrid HSE06 each relaxed all the atoms, at a fixed lattice. The learned potential PET-MAD, which knows no charge, relaxed 94 starts near this site and proposed 24 forms. Rough neutral single points, and then the relaxed states' orbitals, suggested which charges could be stable with the Fermi level between about -1.6 and 4.7 eV on HSE06's scale below. No charge past ±4 was tried, nor past ±2 in a cell that differs from the clean one only by an O atom or an added H. r²SCAN relaxed the likeliest forms, and some that were built by rule, with the charge +4, +3, +2, +1, 0, −1 or −2. In each charge that it held, it also relaxed any new form among the lowest two that another learned potential found from those forms and 32 or more distortions. That search had two rounds, whose starts and forms are counted together, repeats included. The second had more and other distortions, and handed up to twice as many forms to r²SCAN. HSE06 relaxed the lowest of them and further starts, with the charge +2, +1, 0, −1 or −2. Each charge's lowest state was then solved again, in every functional, with a free spin and a search for lower electronic states. A charge counts only if it stays at the defect. Its periodic images are removed by this study's own solution of Komsa and Pasquarello's model, with a Gaussian charge and a fitted dipole between layers of calculated permittivity, lined up at the far atoms. As a check, HSE06 relaxed each state again in a cell of twice the area, without that search. A layer's band edges are calculated apart, in the same functional on a k-mesh, and lined up by the potential at its inner atoms. They are the bulk material's, and lack a thin layer's confinement, though a monolayer's are those of the lone sheet. A crystal's have r²SCAN's shift from spin–orbit coupling, which nothing else has, and a glass's lie in the tails of its bands. No energy has vibrations or temperature.", "known_errors": "Against 10 measured levels of dangling bonds at Si and SiC under SiO₂, HSE06 was 0.58 eV off on average (28% of the gap). That failed our check, as it did no better between like cases than predicting no change. On Si its +1/0 levels were on average 0.31 eV too low (28%), and its 0/−1 levels 0.13 eV too high (12%). On SiC those of a C adatom over a second-layer C, which may not be the measured centre, were 2.01 eV too high (62%). On the hollow site, which was tried afterwards, its +1/0 level was 0.43 eV too low (13%), and its 0/−1 level 0.92 eV too high (28%). Against 46 measured levels of main-group defects in bulk crystals, placed in the middle of such stacks' channels, HSE06 gave a value for 43, and was 0.13 eV off on average (7% of the gap). That missed our marks, but beat predicting no change between like cases. Against 24 measured levels of transition metals placed likewise, HSE06 was 0.18 eV off on average (13% of the gap). That passed our check. Against 9 measured levels in insulators, which are less surely assigned, HSE06 gave a value for 7, and was 0.54 eV off on average (8% of the insulator's calculated gap), mostly too low. That missed our marks, but beat predicting no change between like cases. Against 36 measured valence offsets at insulators, HSE06 was 0.73 eV off on average (36% of their size), mostly too low. That missed our marks, but beat predicting no change between like cases. HSE06's isotropic hyperfine couplings were a median of 22% from 9 measured ones. That missed our marks, but beat predicting no change between like cases. A 4×4 k-mesh moved r²SCAN's formation energies of seven defects by up to 0.03 eV (about 1%) in a stack on Si that is 12 Å wide, and a Si vacancy's by 0.18 eV (about 5%) in one of 11 Å. The search for forms had one round unless the method says two, and it can miss a lower one, above all in a glass. After one round, a harder search put some charge over 0.1 eV lower in r²SCAN in 18 of 70 random defects, by 0.55 eV on average (19% of those formation energies) and up to 1.3. After two, a third round did so in 8 of 50 others, by 0.47 eV on average (23% of those formation energies) and up to 1.0. A state with fewer than two unpaired electrons had our DFT code's light search for lower electronic states, and its standard one lowered none of 180 such states. In 139 defects, VASP's r²SCAN levels on the same structures differed by 0.02 eV on average (0.8% of the first layer's HSE06 gap).", "notes": ["In HSE06 these atoms have left their sites in the clean stack, by up to 2.6 Å: in charge +2 and −1, O200. The energies and levels of such a charge include that rearrangement.", "A cell of twice the area moves HSE06's energy of charge −1 by +0.22 eV and −2 by +0.30 eV, so the values aren't converged to better than that.", "The defect may have further levels in its own layer's wider gap, since a charge whose orbital lies in the bands of 4H-SiC can't be kept on it here.", "In charge +2 it lies 1.0 Å into the amorphous SiO₂ from interface 2, 4H-SiC(11-20) under SiO₂.", "In charge −1 it lies 1.0 Å into the amorphous SiO₂ from interface 2, 4H-SiC(11-20) under SiO₂.", "At a level outside the gap of 4H-SiC, one of the two charges would in time give its carrier to those bands. It stays at the defect here, since this thin cell's gap is wider or its own atoms hold it."], "conventions": "Edges, levels and orbitals count from each functional's own valence edge of 4H-SiC, where that layer comes nearest to the defect. A formation energy has the Fermi level there, and exchanges atoms with graphite and Si. A solid element has its r²SCAN structure, a dense k-mesh, and no spin unless it's Cr, Mn, Fe, Co or Ni. Atoms keep their numbers in the clean stack. The near atoms' places count from the defect's centre, with z across the layers. Each is at its periodic image nearest that, so a bond may cross the cell's edge. An IAO charge is an atom's charge in our DFT code's intrinsic atomic orbitals. A distortion includes any shift of whole layers against each other, which so small a cell can exaggerate.", "the_site_in_the_clean_stack_in_HSE06": {"atoms": [{"atom": "Si166", "bonds_angstrom": ["O 1.617", "O 1.628", "O 1.666", "C 1.992"], "bond_angles_degrees": [103.3, 104.1, 106.2, 108.0, 111.9, 122.4], "iao_charge": 1.65}]}, "band_edges_eV": {"HSE06": {"4H-SiC": {"valence": 0.0, "conduction": 3.13}, "amorphous SiO₂": {"valence": -2.15, "conduction": 5.32}}, "HISS": {"4H-SiC": {"valence": 0.0, "conduction": 3.67}, "amorphous SiO₂": {"valence": -2.47, "conduction": 6.07}}, "TASK": {"4H-SiC": {"valence": 0.0, "conduction": 2.96}, "amorphous SiO₂": {"valence": -1.97, "conduction": 6.53}}, "r²SCAN": {"4H-SiC": {"valence": 0.0, "conduction": 2.6}, "amorphous SiO₂": {"valence": -1.73, "conduction": 4.63}}, "G₀W₀ from HSE06, in the bulk crystal, on HSE06's scale, with no like correction to the defect's levels": {"known_error": "G₀W₀'s edges aren't shown to be better than the hybrids'. It has no vertex terms or vibrations, its gap of Si is 1.41 eV, or 26% over the 1.12 measured at room temperature, and a start from r²SCAN made seven crystals' gaps 6 to 15% narrower.", "4H-SiC": {"valence": -0.68, "conduction": 3.01}}}, "lowest held charges as the Fermi level rises through the gap of 4H-SiC": {"HSE06": ["+1", "0"], "HISS": ["+1", "0", "−1", "−2"], "TASK": ["+1", "0", "−2"], "r²SCAN": ["+1", "0"]}, "charge_transition_levels": [{"charges": "+2/+1", "eV": {"HSE06": -0.33, "HISS": -0.15, "TASK": -1.49, "r²SCAN": -0.82}, "against 4H-SiC": {"under the valence edge": ["HSE06", "HISS", "TASK", "r²SCAN"]}, "in_HSE06": {"both_charges_can_be_the_lowest": true, "mass_weighted_distortion_angstrom_root_u": 11.8, "note": "The two charges differ in their bonds, so the distortion and any relaxation energy include that rebonding, which may have a barrier.", "from the edges of 4H-SiC, eV": {"over_valence": -0.33, "under_conduction": 3.46}, "from the edges of amorphous SiO₂, eV": {"over_valence": 1.82, "under_conduction": 5.65}, "at the fixed atoms of charge +2": {"vertical_level_eV": 2.77, "relaxation_energy_eV": 3.1}, "eV in a cell of twice the area": -0.19}}, {"charges": "+1/0", "eV": {"HSE06": 1.15, "HISS": 1.54, "TASK": 0.78, "r²SCAN": 0.79}, "against 4H-SiC": {"in the gap": ["HSE06", "HISS", "TASK", "r²SCAN"]}, "in_HSE06": {"both_charges_can_be_the_lowest": true, "mass_weighted_distortion_angstrom_root_u": 1.4, "from the edges of 4H-SiC, eV": {"over_valence": 1.15, "under_conduction": 1.99}, "from the edges of amorphous SiO₂, eV": {"over_valence": 3.3, "under_conduction": 4.17}, "at the fixed atoms of charge +1": {"vertical_level_eV": 1.73}, "at the fixed atoms of charge 0": {"vertical_level_eV": 0.57}, "eV in a cell of twice the area": 1.16}}, {"charges": "0/−1", "eV": {"HSE06": 3.26, "HISS": 3.59, "TASK": 3.38, "r²SCAN": 2.68}, "against 4H-SiC": {"over the conduction edge": ["HSE06", "TASK", "r²SCAN"], "in the gap": ["HISS"]}, "in_HSE06": {"both_charges_can_be_the_lowest": false, "mass_weighted_distortion_angstrom_root_u": 10.1, "note": "The two charges differ in their bonds, so the distortion and any relaxation energy include that rebonding, which may have a barrier.", "from the edges of 4H-SiC, eV": {"over_valence": 3.26, "under_conduction": -0.13}, "from the edges of amorphous SiO₂, eV": {"over_valence": 5.41, "under_conduction": 2.06}, "at the fixed atoms of charge −1": {"vertical_level_eV": 1.62, "relaxation_energy_eV": 1.64}, "eV in a cell of twice the area": 3.49}}, {"charges": "0/−2", "eV": {"HSE06": 3.2, "HISS": 3.6, "TASK": 2.77, "r²SCAN": 2.66}, "against 4H-SiC": {"over the conduction edge": ["HSE06", "r²SCAN"], "in the gap": ["HISS", "TASK"]}, "in_HSE06": {"both_charges_can_be_the_lowest": true, "mass_weighted_distortion_angstrom_root_u": 10.2, "note": "The two charges differ in their bonds, so the distortion and any relaxation energy include that rebonding, which may have a barrier.", "from the edges of 4H-SiC, eV": {"over_valence": 3.2, "under_conduction": -0.07}, "from the edges of amorphous SiO₂, eV": {"over_valence": 5.35, "under_conduction": 2.12}, "eV in a cell of twice the area": 3.36}}, {"charges": "−1/−2", "eV": {"HSE06": 3.15, "HISS": 3.61, "TASK": 2.16, "r²SCAN": 2.64}, "against 4H-SiC": {"over the conduction edge": ["HSE06", "r²SCAN"], "in the gap": ["HISS", "TASK"]}, "in_HSE06": {"both_charges_can_be_the_lowest": false, "mass_weighted_distortion_angstrom_root_u": 9.4, "note": "The two charges differ in their bonds, so the distortion and any relaxation energy include that rebonding, which may have a barrier.", "from the edges of 4H-SiC, eV": {"over_valence": 3.15, "under_conduction": -0.01}, "from the edges of amorphous SiO₂, eV": {"over_valence": 5.3, "under_conduction": 2.18}, "at the fixed atoms of charge −2": {"vertical_level_eV": 1.32, "relaxation_energy_eV": 1.83}, "eV in a cell of twice the area": 3.23}}], "U = E(q+1) + E(q−1) − 2E(q), in eV, by q": {"+1": {"HSE06": 1.47, "HISS": 1.69, "TASK": 2.27, "r²SCAN": 1.61}, "0": {"HSE06": 2.12, "HISS": 2.05, "TASK": 2.6, "r²SCAN": 1.89}, "−1": {"HSE06": -0.12, "HISS": 0.02, "TASK": -1.22, "r²SCAN": -0.04}}, "charge_states": [{"charge": "+2", "formation_energy_eV": {"HSE06": 5.66, "HISS": 5.46, "r²SCAN": 6.7}, "in_HSE06": {"net_spin_moment_mu_B": 0, "atoms": [{"atom": "C248", "bonds_angstrom": {"O208": 1.291, "O193": 1.293, "C16": 1.488}, "bond_angles_degrees": [112.1, 120.8, 127.1], "iao_charge": 0.64}, {"atom": "C10", "bonds_angstrom": {"O239": 1.507, "Si9": 1.877, "Si3": 1.892, "Si23": 1.966}, "bond_angles_degrees": [98.5, 102.3, 107.5, 108.3, 111.1, 128.4], "iao_charge": -0.6, "iao_charge_in_the_clean_stack": -1.16}, {"atom": "Si180", "bonds_angstrom": {"O200": 1.601, "O226": 1.601, "O239": 1.61, "O232": 1.8}, "bond_angles_degrees": [99.1, 106.4, 108.2, 110.5, 114.8, 118.0], "iao_charge": 1.79, "iao_charge_in_the_clean_stack": 1.65}, {"atom": "Si11", "bonds_angstrom": {"O200": 1.679, "C12": 1.866, "C2": 1.869, "C30": 1.895}, "bond_angles_degrees": [96.7, 101.2, 112.7, 113.1, 115.6, 118.3], "iao_charge": 1.29, "iao_charge_in_the_clean_stack": 1.31}, {"atom": "O239", "bonds_angstrom": {"C10": 1.507, "Si180": 1.61}, "bond_angles_degrees": [118.6], "iao_charge": -0.67, "iao_charge_in_the_clean_stack": -0.89}], "new_bonds_angstrom": {"C10–O239": 1.51, "Si11–O200": 1.68, "C16–C248": 1.49, "Si180–O232": 1.8, "O193–C248": 1.29, "O208–C248": 1.29}, "broken_bonds_angstrom": {"C10–Si180": 2.68, "Si11–O239": 3.7}, "largest_move_of_a_host_atom_angstrom": {"within 5 Å": 2.54, "beyond": 0.46}, "localised_orbitals": [{"eV": 2.36, "spin": "both", "filling": 0.0, "share_on_the_near_atoms": 0.87, "largest_shares": {"C248": 0.41, "O208": 0.11, "O193": 0.1}}], "included_correction_for_periodic_images_eV": 0.55, "near_atoms_angstrom": {"O193": [1.12, 0.05, 0.53], "C248": [0.26, -0.75, 1.07], "O208": [-0.39, -1.43, 0.18], "O239": [-1.58, 1.78, 1.17], "C16": [-0.06, -0.89, 2.52], "Si186": [2.76, -0.4, 0.2], "O200": [0.91, 2.43, 1.2], "Si180": [-0.54, 2.93, 0.73], "H164": [-2.58, -0.69, 1.51], "O246": [-0.89, 1.41, -2.63], "Si178": [-1.39, -2.81, 0.01], "O229": [2.68, -1.03, -1.26], "Si9": [-1.89, -0.25, 2.72], "O247": [2.84, -1.15, 1.61], "O209": [-2.54, -2.34, -0.98], "O232": [-0.51, 3.44, -0.99], "C10": [-1.91, 1.62, 2.63], "O195": [-2.85, -0.14, -2.28], "Si11": [1.74, 2.48, 2.66], "C30": [0.83, 1.71, 4.14], "O226": [-1.02, 4.31, 1.4], "C2": [3.4, 1.62, 2.77], "Si23": [-0.93, 2.3, 4.19], "Si3": [-3.69, 2.28, 2.7], "C12": [1.88, 4.33, 2.77]}}, "change of HSE06's formation energy in a cell of twice the area, eV": -0.15}, {"charge": "+1", "formation_energy_eV": {"HSE06": 5.34, "HISS": 5.32, "r²SCAN": 5.88}, "in_HSE06": {"net_spin_moment_mu_B": 1, "atoms": [{"atom": "C248", "bonds_angstrom": {"O208": 1.28, "O193": 1.28, "O200": 1.295}, "bond_angles_degrees": [119.4, 119.7, 120.9], "iao_charge": 0.81}, {"atom": "C16", "bonds_angstrom": {"Si9": 1.841, "Si15": 1.844, "Si29": 1.854}, "bond_angles_degrees": [113.6, 114.1, 116.6], "iao_charge": -0.84, "iao_charge_in_the_clean_stack": -1.06}], "new_bonds_angstrom": {"O193–C248": 1.28, "O200–C248": 1.3, "O208–C248": 1.28}, "largest_move_of_a_host_atom_angstrom": {"within 5 Å": 0.42, "beyond": 0.16}, "hirshfeld_spins": {"C16": 0.59}, "hyperfine_couplings_MHz": [{"atom": "C16", "isotope": "C-13", "isotropic": 94.2, "principal_values": [29.4, 29.6, 223.4]}, {"atom": "Si15", "isotope": "Si-29", "isotropic": 31.8, "principal_values": [26.2, 33.1, 36.0]}, {"atom": "Si29", "isotope": "Si-29", "isotropic": 34.3, "principal_values": [33.3, 33.8, 35.7]}, {"atom": "Si9", "isotope": "Si-29", "isotropic": 32.0, "principal_values": [31.0, 31.3, 33.6]}], "localised_orbitals": [{"eV": 1.58, "spin": "down", "filling": 0.0, "share_on_the_near_atoms": 0.66, "largest_shares": {"C16": 0.55}}, {"eV": 3.65, "spin": "up", "filling": 0.0, "share_on_the_near_atoms": 0.43, "largest_shares": {"C248": 0.21, "O193": 0.06, "O208": 0.06, "O200": 0.05}}, {"eV": 3.66, "spin": "down", "filling": 0.0, "share_on_the_near_atoms": 0.44, "largest_shares": {"C248": 0.21, "O208": 0.06, "O193": 0.06, "O200": 0.05}}], "included_correction_for_periodic_images_eV": 0.17, "near_atoms_angstrom": {"C248": [0.0, 0.04, -0.05], "O208": [-0.3, -1.2, -0.13], "O193": [1.21, 0.41, -0.25], "O200": [-0.91, 0.93, 0.19], "O239": [0.78, 2.05, 1.57], "Si180": [-0.8, 2.22, 1.4], "Si186": [2.75, -0.32, 0.04], "Si178": [-1.3, -2.66, -0.12], "H164": [-2.56, -0.65, 1.57], "O247": [2.52, -0.89, 1.52], "C16": [-0.18, -0.97, 2.95], "O246": [-0.9, 1.49, -2.74], "Si9": [-1.86, -0.24, 2.78], "O229": [2.89, -1.13, -1.34], "O209": [-2.52, -2.29, -1.07], "O195": [-2.87, -0.07, -2.33], "C10": [-1.84, 1.62, 2.77], "Si15": [-0.06, -2.81, 2.86], "Si29": [0.84, -0.22, 4.31]}}, "change of HSE06's formation energy in a cell of twice the area, eV": -0.01, "higher_forms_without_the_electronic_search": {"r²SCAN": [{"eV_higher": 1.05, "net_spin_moment_mu_B": 1, "new_bonds_angstrom": {"C16–C248": 1.51, "O193–C248": 1.3, "O208–C248": 1.29}}, {"eV_higher": 1.7, "net_spin_moment_mu_B": 1, "new_bonds_angstrom": {"C16–C248": 1.51, "O200–C248": 1.31, "O208–C248": 1.3}}]}}, {"charge": "0", "formation_energy_eV": {"HSE06": 6.48, "HISS": 6.86, "r²SCAN": 6.67}, "in_HSE06": {"net_spin_moment_mu_B": 0, "atoms": [{"atom": "C248", "bonds_angstrom": {"O208": 1.28, "O193": 1.285, "O200": 1.296}, "bond_angles_degrees": [119.0, 119.3, 121.2], "iao_charge": 0.81}], "new_bonds_angstrom": {"O193–C248": 1.28, "O200–C248": 1.3, "O208–C248": 1.28}, "largest_move_of_a_host_atom_angstrom": {"within 5 Å": 0.37, "beyond": 0.14}, "localised_orbitals": [{"eV": 0.76, "spin": "both", "filling": 1.0, "share_on_the_near_atoms": 0.64, "largest_shares": {"C16": 0.53}}, {"eV": 4.21, "spin": "both", "filling": 0.0, "share_on_the_near_atoms": 0.52, "largest_shares": {"C248": 0.25, "O193": 0.07, "O208": 0.07, "O200": 0.06}}], "included_correction_for_periodic_images_eV": -0.02, "near_atoms_angstrom": {"C248": [0.0, 0.0, 0.0], "O208": [-0.32, -1.22, -0.2], "O193": [1.22, 0.37, -0.18], "O200": [-0.9, 0.91, 0.21], "O239": [0.79, 2.09, 1.55], "Si180": [-0.8, 2.2, 1.42], "Si186": [2.77, -0.34, 0.06], "Si178": [-1.29, -2.67, -0.11], "C16": [-0.12, -0.92, 2.84], "H164": [-2.58, -0.65, 1.62], "O247": [2.61, -0.97, 1.52], "O246": [-0.91, 1.48, -2.74], "Si9": [-1.79, -0.28, 2.8], "O229": [2.9, -1.12, -1.33], "O209": [-2.53, -2.32, -1.07], "O195": [-2.88, -0.09, -2.34], "C10": [-1.84, 1.61, 2.79]}}, "change of HSE06's formation energy in a cell of twice the area, eV": -0.01, "higher_forms_without_the_electronic_search": {"r²SCAN": [{"eV_higher": 0.24, "net_spin_moment_mu_B": 0, "new_bonds_angstrom": {"C16–C248": 1.86, "O193–C248": 1.37, "O200–C248": 1.43, "O208–C248": 1.37}}, {"eV_higher": 0.35, "net_spin_moment_mu_B": 0, "new_bonds_angstrom": {"C16–C248": 1.51, "O193–C248": 1.3, "O208–C248": 1.29}}, {"eV_higher": 1.27, "net_spin_moment_mu_B": 0, "new_bonds_angstrom": {"C16–C248": 1.52, "O200–C248": 1.3, "O208–C248": 1.3}}]}}, {"charge": "−1", "formation_energy_eV": {"HSE06": 9.75, "HISS": 10.45, "r²SCAN": 9.36}, "in_HSE06": {"net_spin_moment_mu_B": 1, "atoms": [{"atom": "C248", "bonds_angstrom": {"O208": 1.346, "O193": 1.36, "C16": 1.539}, "bond_angles_degrees": [109.8, 116.8, 130.4], "iao_charge": 0.34}], "new_bonds_angstrom": {"C16–C248": 1.54, "Si190–O200": 1.85, "O193–C248": 1.36, "O208–C248": 1.35}, "largest_move_of_a_host_atom_angstrom": {"within 5 Å": 1.24, "beyond": 0.52}, "hirshfeld_spins": {"C248": 0.49, "O208": 0.11, "O193": 0.09}, "hyperfine_couplings_MHz": [{"atom": "C248", "isotope": "C-13", "isotropic": 214.7, "principal_values": [142.6, 143.3, 358.3]}, {"atom": "O193", "isotope": "O-17", "isotropic": -61.8, "principal_values": [-84.1, -51.5, -49.7]}, {"atom": "Si15", "isotope": "Si-29", "isotropic": -67.3, "principal_values": [-77.4, -62.5, -62.1]}, {"atom": "O208", "isotope": "O-17", "isotropic": -29.4, "principal_values": [-62.2, -13.5, -12.5]}], "localised_orbitals": [{"eV": 2.13, "spin": "up", "filling": 1.0, "share_on_the_near_atoms": 0.9, "largest_shares": {"C248": 0.45, "O208": 0.12, "O193": 0.1, "C16": 0.07}}], "included_correction_for_periodic_images_eV": 0.05, "near_atoms_angstrom": {"C248": [0.18, -0.54, 1.07], "O193": [1.21, 0.09, 0.44], "O208": [-0.52, -1.27, 0.18], "O200": [-1.42, 2.02, -0.29], "C16": [-0.03, -0.86, 2.56], "O239": [0.65, 2.23, 1.47], "Si186": [2.74, -0.44, 0.2], "Si180": [-0.94, 2.46, 1.14], "Si178": [-1.31, -2.68, -0.04], "H164": [-2.57, -0.65, 1.56], "O246": [-0.88, 1.36, -2.66], "O229": [2.79, -1.1, -1.26], "Si9": [-1.81, -0.17, 2.7], "O247": [2.85, -1.21, 1.62], "O209": [-2.56, -2.39, -1.01], "C10": [-1.84, 1.71, 2.67], "O195": [-2.89, -0.19, -2.37]}}, "change of HSE06's formation energy in a cell of twice the area, eV": 0.22, "higher_forms_without_the_electronic_search": {"r²SCAN": [{"eV_higher": 0.06, "net_spin_moment_mu_B": 1, "new_bonds_angstrom": {"O193–C248": 1.38, "O200–C248": 1.41, "O208–C248": 1.37}}, {"eV_higher": 0.19, "net_spin_moment_mu_B": 1, "new_bonds_angstrom": {"C16–C248": 1.69, "H164–C248": 1.09, "Si190–O200": 1.9, "O193–C248": 1.4, "O208–C248": 1.39}, "broken_bonds_angstrom": {"Si9–H164": 2.37}}, {"eV_higher": 1.15, "net_spin_moment_mu_B": 1, "new_bonds_angstrom": {"Si186–C248": 1.95, "Si190–O200": 1.68, "O193–C248": 1.31, "O208–C248": 1.3}, "broken_bonds_angstrom": {"Si190–O245": 2.55}}, {"eV_higher": 1.6, "net_spin_moment_mu_B": 1, "new_bonds_angstrom": {"Si15–O208": 1.75, "C16–C248": 1.54, "O193–C248": 1.36, "O200–C248": 1.4}, "broken_bonds_angstrom": {"Si15–C32": 2.5}}]}}, {"charge": "−2", "formation_energy_eV": {"HSE06": 12.89, "HISS": 14.06, "r²SCAN": 12.0}, "in_HSE06": {"net_spin_moment_mu_B": 0, "atoms": [{"atom": "C248", "bonds_angstrom": {"O208": 1.29, "O193": 1.306, "Si186": 1.942}, "bond_angles_degrees": [61.4, 117.0, 176.1], "iao_charge": 0.24}, {"atom": "Si190", "bonds_angstrom": {"O232": 1.588, "O246": 1.612, "O225": 1.612, "O200": 1.652}, "bond_angles_degrees": [99.9, 102.7, 106.6, 112.8, 116.0, 116.4], "iao_charge": 1.84, "iao_charge_in_the_clean_stack": 1.84}, {"atom": "O245", "bonds_angstrom": {"Si187": 1.532}, "iao_charge": -1.04, "iao_charge_in_the_clean_stack": -0.93}], "new_bonds_angstrom": {"Si186–C248": 1.94, "Si190–O200": 1.65, "O193–C248": 1.31, "O208–C248": 1.29}, "broken_bonds_angstrom": {"Si190–O245": 2.69}, "largest_move_of_a_host_atom_angstrom": {"within 5 Å": 1.07, "beyond": 0.2}, "localised_orbitals": [{"eV": 0.41, "spin": "both", "filling": 1.0, "share_on_the_near_atoms": 0.9, "largest_shares": {"C248": 0.41, "O193": 0.18, "O208": 0.12}}, {"eV": 1.58, "spin": "both", "filling": 1.0, "share_on_the_near_atoms": 0.67, "largest_shares": {"C16": 0.54}}], "included_correction_for_periodic_images_eV": 0.37, "near_atoms_angstrom": {"O193": [1.19, 0.18, -0.32], "C248": [0.82, -1.06, -0.16], "O208": [-0.45, -1.31, -0.23], "O200": [-1.5, 1.76, -0.04], "O239": [0.66, 2.06, 1.5], "Si186": [2.7, -0.62, 0.04], "Si180": [-0.93, 2.35, 1.33], "O246": [-0.86, 1.31, -2.54], "C16": [-0.14, -0.92, 2.88], "Si178": [-1.31, -2.78, -0.13], "H164": [-2.56, -0.63, 1.58], "Si190": [-1.48, 2.43, -1.55], "O247": [2.64, -1.04, 1.61], "Si9": [-1.79, -0.23, 2.76], "O229": [3.15, -1.27, -1.39], "O209": [-2.58, -2.43, -1.05], "O195": [-2.88, -0.18, -2.36], "C10": [-1.87, 1.66, 2.77], "O232": [-0.49, 3.64, -1.29], "O225": [-3.03, 2.81, -1.79], "O245": [-1.51, 3.38, -4.06], "Si187": [-1.46, 4.45, -5.16]}}, "change of HSE06's formation energy in a cell of twice the area, eV": 0.3, "higher_forms_without_the_electronic_search": {"r²SCAN": [{"eV_higher": 0.2, "net_spin_moment_mu_B": 0, "new_bonds_angstrom": {"Si1–O192": 1.85, "Si186–O208": 1.59, "Si186–C248": 1.99, "Si190–O200": 1.67, "O193–C248": 1.12}, "broken_bonds_angstrom": {"Si186–O192": 2.85, "Si186–O193": 3.04, "Si190–O245": 2.6}}, {"eV_higher": 0.29, "net_spin_moment_mu_B": 0, "new_bonds_angstrom": {"Si190–O200": 1.65, "O193–C248": 1.36, "O208–C248": 1.33}, "broken_bonds_angstrom": {"Si190–O245": 2.63}}, {"eV_higher": 0.49, "net_spin_moment_mu_B": 0, "new_bonds_angstrom": {"Si186–C248": 1.9, "Si190–O200": 1.66, "O193–C248": 1.21, "O208–C248": 1.37}, "broken_bonds_angstrom": {"Si186–O193": 2.51, "Si190–O245": 2.61}}, {"eV_higher": 0.61, "net_spin_moment_mu_B": 0, "new_bonds_angstrom": {"Si9–C248": 2.18, "C16–C248": 1.64, "Si190–O200": 1.66, "O193–C248": 1.45, "O208–C248": 1.42}, "broken_bonds_angstrom": {"Si190–O245": 2.48}}, {"eV_higher": 1.27, "net_spin_moment_mu_B": 0, "new_bonds_angstrom": {"O193–C248": 1.49, "O200–C248": 1.5, "O208–C248": 1.43}}, {"eV_higher": 2.55, "net_spin_moment_mu_B": 0, "new_bonds_angstrom": {"Si15–O208": 1.75, "C16–C248": 1.5, "O193–C248": 1.36, "O200–C248": 1.39}, "broken_bonds_angstrom": {"Si15–C32": 2.51}}]}}], "to_add_to_HSE06's_formation_energies_eV": {"with C from 4H-SiC that is in equilibrium with the element Si": 0.55, "with Si from amorphous SiO₂ that is in equilibrium with the element O": -8.58}, "charges_tried_and_not_held": {"r²SCAN": {"+4": "a hole lay in the stack's own filled states, wholly or in part", "+3": "a hole lay in the stack's own filled states, wholly or in part"}}, "agreement_of_the_functionals": {"formation_energies_of_one_sign": "5 of 5"}, "run_times": ["r²SCAN relaxation in our DFT code, 42 runs (247 atoms): 31 to 838 s each on 16 vCPUs (AMD EPYC, AMD EPYC 9755, Intel Xeon, Intel Xeon 6975P-C).", "search of the defect's forms with the learned potential PET-MAD, 2 runs (247 atoms): 543 to 875 s each on 16 vCPUs (AMD EPYC).", "r²SCAN single point with a search for lower states in our DFT code, 9 runs (247 atoms): 78 to 561 s each on 16 vCPUs (AMD EPYC, Intel Xeon, Intel Xeon 6975P-C).", "r²SCAN rough single points on the proposed forms in our DFT code, 4 runs (247 atoms): 75 to 190 s each on 16 vCPUs (AMD EPYC, Intel Xeon, Intel Xeon Platinum 8375C).", "relaxations with a learned potential, and not DFT, 10 runs (247 atoms): 8 to 22 s each on one shared H100.", "HSE06 relaxation in our DFT code, 7 runs (247 atoms): 183 to 1,184 s each on 16 vCPUs (AMD EPYC, AMD EPYC 9755, Intel Xeon 6975P-C, Intel Xeon Platinum 8375C, Intel Xeon Platinum 8488C).", "HSE06 single point with a search for lower states in our DFT code (247 atoms): 29 s on one H200.", "HSE06 single point with a search for lower states in our DFT code, 10 runs (247 atoms): 700 to 2,925 s each on 16 vCPUs (AMD EPYC, Intel Xeon, Intel Xeon 6975P-C).", "HISS single point with a search for lower states in our DFT code, 5 runs (247 atoms): 690 to 1,698 s each on 16 vCPUs (AMD EPYC, Intel Xeon, Intel Xeon 6975P-C, Intel Xeon Platinum 8488C).", "HISS single point with a search for lower states in our DFT code (247 atoms): 47 s on one H200.", "TASK single point with a search for lower states in our DFT code, 6 runs (247 atoms): 69 to 389 s each on 16 vCPUs (AMD EPYC, Intel Xeon).", "HSE06 relaxation in our DFT code, 4 runs (494 atoms): 639 to 876 s each on 32 vCPUs (AMD EPYC, Intel Xeon).", "HSE06 relaxation in our DFT code, 2 runs (494 atoms): 62 to 68 s each on one H100."]}